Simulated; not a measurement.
{"step": "OSiO* → SiO* + O*", "face": "CoSi(100)", "about": "Part of a survey of atoms and small clusters of C, B, Si and P, some with N or O, which a precursor or co-reactant might leave in the thermal atomic layer deposition of CoSi on itself. The slab was cut from the crystal at rev-vdW-DF2's lattice (a = 4.419 Å), and is 7.5 Å thick, with its lowest 50% of atoms held and Co and Si outermost. In rev-vdW-DF2 it had the lowest surface energy, by only 1 to 3%, of 29 endings of 6 low-index faces that aren't polar, each in its smallest cell, at chemical potentials midway between those of the film's equilibria with its two neighbouring solids. In rev-vdW-DF2's tests of this slab with Cl, CO and an adatom, a finer k-mesh than the energies' moved an energy of adsorption by up to 0.008 eV (0.5%), a wider cell (where the site was the same) by 0.005 eV (0.3%), and more held layers by 0.01 eV (0.7%), where the percentages are of those energies' mean size. The clean slab has no moment in rev-vdW-DF2, but r²SCAN+rVV10 has a magnetic state that is 20 meV an atom lower, which isn't used.", "method": "Plane-wave PAW DFT in our DFT code. rev-vdW-DF2 made the structures and vibrations, from starts that learned potentials proposed, and r²SCAN+rVV10, optB88-vdW and RPBE are single points on those structures. optB88-vdW is close kin to rev-vdW-DF2, so their agreement shows little, and RPBE has no dispersion, so it binds large fragments too weakly. A star marks what is adsorbed. Each fragment is alone in its cell on a clean face, where a film that grows is crowded and rough. Energies are electronic, with no zero-point energy unless they say so. The slab is Co48Si48, with its lowest 48 atoms held, in a cell of 1.17 nm² by 22.5 Å, with a dipole correction. Its k-mesh is 2×2 shifted for structures and 3×3 for energies, which are extrapolated from a Gaussian smearing of 0.2 eV. Each energy had a search for lower electronic states. rev-vdW-DF2's also tested for a magnet, and the other methods have spin only where it found one. Wavenumbers are with the slab held still, so by the reduced mass the stretch of a bond to one of its atoms is too low, by up to about half where that atom is much the lighter. Reactants and products are each at their lowest found, and apart, from runs that aren't among those timed here. Atoms count as bonded within 1.22 times the sum of their covalent radii plus 0.1 Å, and hollows of different stacking aren't told apart.", "search": "The learned potential PET-MAD began 18 scans and 40 guesses with the bonds half made, and refined the lowest, which it also tried at 24 other places. Another learned potential climbed from 32 copies of the lowest tops. DFT tried 2 of the lowest paths, and a lower one may exist. Moves between sites and conformers are taken to be faster than the step. One calculator jumped between all these structures, which is the likely cause of any warning on its trajectory's energy.", "known_errors": ["Against 15 barriers of small molecules on Ru, Rh, Ir and NiAl, derived from measurements (three are those of functionals that match molecular beams, one of them RPBE), the mean absolute error was 0.41 eV (46% of the mean size) in rev-vdW-DF2, 0.50 (55%) in r²SCAN+rVV10, 0.35 (39%) in optB88-vdW and 0.16 (18%) in RPBE. On average rev-vdW-DF2 put the 7 from the gas 0.56 eV (77%) too low, the 5 splittings on the surface 0.29 eV (31%) too low and the 3 recombinations 0.28 eV (22%) too high. In rev-vdW-DF2, 29 differences between them of over 0.2 eV (0.87 on average) were 58% off, and 86% had the right sign. So rev-vdW-DF2 missed our pass mark (0.2 eV and 25%, with differences under 50% off and 85% right in sign). RPBE met it. Trends between faces are barely tested. No measured case had a halogen, a precursor or a large ligand, or was on Mo or a silicide.", "No measured case had B, Si, P, a bare cluster or a C–C scission, and the error in an energy of formation grows with each atom.", "A random 162 steps were searched again on PET-MAD alone, about three times as hard and from another seed. In rev-vdW-DF2 its top was over 0.1 eV lower (about 14% of a typical barrier) in 24, and that much higher in 11. Only 10 of the lower ones were converged saddles that lead to the products, and those were at most 0.5 eV lower.", "As a test of the program alone, VASP made r²SCAN+rVV10 single points on the same structures for 1099 steps of smaller fragments without spin. Its barriers differed from our DFT code's by a mean 0.004 eV (0.6% of their mean size), and by at most 0.03."], "outcome": "The top is a saddle that was converged on DFT's forces, with a negative curvature along its mode. DFT relaxations from its two sides gave the structures before and after it. Those could stop at 0.05 eV/Å, so either may be a shelf and no true minimum.", "top_above_the_reactants_eV": {"rev-vdW-DF2": 0.89, "r²SCAN+rVV10": 0.96, "optB88-vdW": 0.91, "RPBE": 0.96, "range": "0.07 eV, 8% of their mean size (0.07 eV without RPBE)"}, "reaction_energy_eV": {"rev-vdW-DF2": 0.56, "r²SCAN+rVV10": 0.63, "optB88-vdW": 0.55, "RPBE": 0.65, "range": "0.10 eV, 17% of their mean size (0.08 eV without RPBE)", "signs": "agree"}, "rates": {"about": "By transition-state theory, at kT/h over the highest in free energy of the top and the two sides, with no tunnelling, diffusion or count of equivalent paths. Where two fragments meet, a constant is per site, and is to be multiplied by both coverages. The adsorbate's atoms vibrate harmonically on a rigid slab, with imaginary modes and those under 50 cm⁻¹ raised to that, which understates the entropy of what is loosely bound.", "°C": [200, 300, 400], "forward": {"rev-vdW-DF2_zero_point_change_to_the_top_eV": -0.03, "rev-vdW-DF2_prefactor_over_the_top_at_300_°C_per_s": "7.3e+12", "log10_rate_constant_per_s": {"rev-vdW-DF2": [3.6, 5.3, 6.4], "r²SCAN+rVV10": [2.9, 4.7, 5.9], "optB88-vdW": [3.4, 5.1, 6.3], "RPBE": [2.9, 4.6, 5.9], "range": [0.7, 0.7, 0.5], "range_without_RPBE": [0.7, 0.6, 0.5]}}, "backward": {"rev-vdW-DF2_zero_point_change_to_the_top_eV": -0.01, "rev-vdW-DF2_prefactor_over_the_top_at_300_°C_per_s": "5.6e+12", "log10_rate_constant_per_s": {"rev-vdW-DF2": [9.4, 10.0, 10.4], "r²SCAN+rVV10": [9.4, 10.0, 10.4], "optB88-vdW": [9.0, 9.7, 10.2], "RPBE": [9.5, 10.1, 10.5], "range": [0.5, 0.4, 0.3], "range_without_RPBE": [0.4, 0.3, 0.2]}}}, "in_rev-vdW-DF2": {"apart": {"OSiO*": "O to 1 Si (×2); Si to 2 Co and 3 Si", "O*": "O to 1 Co and 2 Si", "SiO*": "O to 1 Si; Si to 2 Co and 3 Si"}, "along_the_path": {"before": {"eV_against_the_top_on_the_structures_mesh": -0.86, "parting_Si2–O3_Å": 1.75, "bonded": "O to 1 Si; Si to 2 Co and 2 Si; O to 1 Co and 1 Si"}, "top": {"eV_against_the_top_on_the_structures_mesh": 0.0, "parting_Si2–O3_Å": 3.25, "bonded": "O to 1 Si; Si to 2 Co and 3 Si; O to 1 Co and 2 Si"}, "after": {"eV_against_the_top_on_the_structures_mesh": -0.1, "parting_Si2–O3_Å": 3.44, "bonded": "O to 1 Si; Si to 2 Co and 3 Si; O to 1 Co and 2 Si"}}, "at_the_top": {"bonds_to_the_slab_Å": {"O1–Si(s)": [1.75], "Si2–Co(s)": [2.21, 2.33], "Si2–Si(s)": [2.66, 2.69, 2.71], "O3–Si(s)": [1.68, 2.23], "O3–Co(s)": [1.92]}, "own_bonds_Å": {"O1–Si2": 1.68}, "bader_charge_e": -1.86, "bader_charges_e": {"O1": -1.59, "Si2": 1.09, "O3": -1.36}, "work_function_eV": {"clean": 4.79, "with_it": 5.06}, "d_band_centre_of_the_bonded_atoms_when_clean_eV": -1.15, "largest_move_of_a_slab_atom_Å": 0.19, "wavenumbers_cm-1": "96i 146 184 206 256 394 480 610 749", "structure_Å": "O1 0.00 0.00 1.66; Si2 -1.42 -0.80 1.26; O3 -1.69 -4.03 1.10; Si(s) 0.86 0.09 0.14; Co(s) -0.82 -1.52 -0.87; Si(s) -1.85 0.82 -0.80; Si(s) -2.47 -2.98 0.05; Co(s) -3.25 -0.82 0.02; Si(s) -1.81 -5.53 -0.56; Co(s) -0.11 -4.02 0.01"}}, "run_times": ["a search for a fragment's poses with the learned potential PET-MAD (99 atoms): 431 s on 16 vCPUs (Intel Xeon).", "a search for a step's saddles with the learned potential PET-MAD (99 atoms): 934 s on 16 vCPUs (AMD EPYC).", "rev-vdW-DF2 search for a saddle and its ends in our DFT code, with the learned potential PET-MAD choosing the steps (99 atoms): 486 s on 16 vCPUs (AMD EPYC).", "rev-vdW-DF2 relaxation of a slab in our DFT code (96 atoms): 26 s on 16 vCPUs (AMD EPYC).", "rev-vdW-DF2 single point on a slab in our DFT code, with a search for lower electronic states, 3 runs (96 to 99 atoms): 20 to 1,835 s each on 16 vCPUs (AMD EPYC, Intel Xeon).", "r²SCAN+rVV10 single point on a slab in our DFT code, with a search for lower electronic states, 2 runs (96 to 99 atoms): 140 to 148 s each on 16 vCPUs (AMD EPYC).", "optB88-vdW single point on a slab in our DFT code, with a search for lower electronic states, 2 runs (96 to 99 atoms): 38 to 55 s each on 16 vCPUs (AMD EPYC).", "RPBE single point on a slab in our DFT code, with a search for lower electronic states, 2 runs (96 to 99 atoms): 33 to 49 s each on 16 vCPUs (AMD EPYC, Intel Xeon).", "searches for saddles and their ends with a learned potential, and not DFT (99 atoms): 22 s on one shared H100.", "rev-vdW-DF2 force constants of an adsorbate by finite differences in our DFT code (99 atoms): 311 s on 16 vCPUs (AMD EPYC)."]}